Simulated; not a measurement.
{"formula": "Cr2S3", "space_group": "R-3", "property": "electric field gradients and quadrupole couplings", "method": {"name": "r²SCAN", "program": "dft", "known_error": "In our tests on 74 crystals, none a known magnet or with a U, 83 quadrupole couplings lay typically 10% from the measured ones, but small ones can be far off, and in four salts with nearly degenerate d orbitals Fe's Mössbauer splittings were mostly 1.6 to 3 times too large."}, "notes": ["The gradients are for atoms at rest. Vzz is the tensor's principal value of largest size. A coupling is the size of eQVzz/h, for the isotope's tabulated quadrupole moment Q (Stone, IAEA, INDC(NDS)-0833, 2021). A site's number counts its element's sites in the structure's order.", "The gradients are those of the magnetic state, whose order, uneven filling of the orbitals or slight distortion can give a site a gradient or an asymmetry that the structure's symmetry forbids. Where it makes a site's atoms differ, the largest is given. An NQR line leaves out the hyperfine field of that order, which would split it.", "The remaining notes are on the crystal's structure and ground state.", "r²SCAN can choose the wrong magnetic order, or give one to a crystal that really has none."], "caution": "The crystal's structure or ground state is in some doubt; see the notes after the results.", "values": {"sites": {"Cr1": {"Vzz_1e21_V_per_m2": -1.37, "asymmetry": 0.0, "isotope": "53Cr", "quadrupole_coupling_size_MHz": 4.98, "highest_NQR_line_MHz": 2.49}, "Cr2": {"Vzz_1e21_V_per_m2": -0.54, "asymmetry": 0.0, "isotope": "53Cr", "quadrupole_coupling_size_MHz": 1.95, "highest_NQR_line_MHz": 0.973}, "Cr3": {"Vzz_1e21_V_per_m2": -0.125, "asymmetry": 0.0, "isotope": "53Cr", "quadrupole_coupling_size_MHz": 0.452, "highest_NQR_line_MHz": 0.226}, "S": {"Vzz_1e21_V_per_m2": 3.61, "asymmetry": 0.33, "Vzz_axis": "towards a neighbouring Cr", "isotope": "33S", "quadrupole_coupling_size_MHz": 6.06, "highest_NQR_line_MHz": 3.09}}}, "structure": {"cell": {"a": 5.957, "c": 16.807}, "sites": [["Cr", "3a", 0, 0, 0], ["Cr", "3b", 0, 0, 0.5], ["Cr", "6c", 0, 0, 0.1735], ["S", "18f", 0.0058, 0.3247, 0.0867]], "relaxed_in": "r²SCAN", "starting_structure": "a calculated one from the Materials Project"}, "ground_state": {"method": "r²SCAN", "program": "dft", "energy_above_hull_meV_per_atom": 0, "magnetic_order": "ferrimagnetic", "kind_of_order_is_decided_in_this_method": false}, "notes_on_the_results": {"notes": ["By Löwdin's projections, S's p orbital along the axis of Vzz holds 1.51 electrons, and the two across it 1.58 each on average. These counts move charge from anions to cations, so they compare only between sites with like neighbours, and to about 0.03 electron. So small an imbalance says little about the gradient.", "The remaining notes are on the crystal's structure and ground state.", "The magnetic order is undecided, since the runs disagree on how the lowest states rank. Its opposed Cr moments are equal, as in an antiferromagnet, and it counts as ferrimagnetic only because no symmetry relates their sites.", "Against the structure on which the magnetic orders were first compared, the lowest one's relaxation strains the crystal by up to 1.1% and shifts atoms by up to 0.08 Å.", "Without a U, the gap in r²SCAN of a compound with moments on an open d shell can be several times too narrow."]}, "run_times": {"this_property": ["r²SCAN single point with electric field gradients (10 atoms, 6×6×6 k-mesh, spin-polarised): 26 s on 4 vCPUs (Intel Xeon).", "r²SCAN single point (10 atoms, 6×6×6 k-mesh, spin-polarised): 18 s on 4 vCPUs (AMD EPYC).", "Together these used 2.9 vCPU-minutes."]}}